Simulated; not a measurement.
{"formula": "Sn2O(SO4)", "space_group": "P-42_1c", "property": "infrared spectrum", "method": {"name": "r²SCAN, from the harmonic vibrations at Γ and the Born charges", "program": "dft", "known_error": "In our tests of r²SCAN on 200 measured infrared and Raman lines of 41 crystals, half of the frequencies were within 1.6% and nine in ten within 7%, soft ones worst, but no intensity was compared with a measurement."}, "notes": ["By symmetry, the optical modes are 24A1 + 24B1, seen in Raman spectra alone; 23B2 + 47E, seen in both Raman and infrared spectra; and 24A2, seen in neither.", "Only a few kinds of bond are examined in naming a mode's motion, so it may also stretch others.", "The lines are at their harmonic, transverse frequencies. Stability away from Γ wasn't calculated. Intensities are areas, averaged over directions and for a mole of the formula as it's written. A relative one has the largest as 100, and is null where symmetry forbids the line. Brackets give the direction of the field that is absorbed. Only the main shares of the kinetic energy are given.", "The values leave out spin–orbit coupling.", "The remaining notes are on the crystal's structure and ground state.", "The gap in r²SCAN is typically 20 to 30% too narrow, by our tests."], "caution": "The crystal's structure or ground state is in some doubt; see the notes after the results.", "values": {"infrared_active_lines": 70, "strongest_line_cm-1": 1089, "its_intensity_km_per_mol": 2099, "total_intensity_km_per_mol": 6888, "highest_polar_longitudinal_frequency_cm-1": 1164, "lines": [{"frequency_cm-1": 24, "symmetry": "A1", "relative_intensity": null, "raman_active": true, "kinetic_energy": "Sn 64%, O 24%"}, {"frequency_cm-1": 44, "symmetry": "A2", "relative_intensity": null, "raman_active": false, "kinetic_energy": "Sn 91%"}, {"frequency_cm-1": 45, "symmetry": "B1", "relative_intensity": null, "raman_active": true, "kinetic_energy": "Sn 83%"}, {"frequency_cm-1": 46, "symmetry": "E (⊥ c)", "relative_intensity": 2, "raman_active": true, "kinetic_energy": "Sn 87%"}, {"frequency_cm-1": 52, "symmetry": "E (⊥ c)", "relative_intensity": 0, "raman_active": true, "kinetic_energy": "Sn 73%, O 22%"}, {"frequency_cm-1": 55, "symmetry": "E (⊥ c)", "relative_intensity": 0, "raman_active": true, "kinetic_energy": "Sn 90%"}, {"frequency_cm-1": 62, "symmetry": "B2 (∥ c)", "relative_intensity": 0, "raman_active": true, "kinetic_energy": "Sn 78%, O 17%"}, {"frequency_cm-1": 63, "symmetry": "A1", "relative_intensity": null, "raman_active": true, "kinetic_energy": "Sn 85%"}, {"frequency_cm-1": 63, "symmetry": "E (⊥ c)", "relative_intensity": 0, "raman_active": true, "kinetic_energy": "Sn 82%"}, {"frequency_cm-1": 63, "symmetry": "B1", "relative_intensity": null, "raman_active": true, "kinetic_energy": "Sn 78%, O 17%"}, {"frequency_cm-1": 70, "symmetry": "B2 (∥ c)", "relative_intensity": 0, "raman_active": true, "kinetic_energy": "Sn 86%"}, {"frequency_cm-1": 71, "symmetry": "B1", "relative_intensity": null, "raman_active": true, "kinetic_energy": "Sn 83%"}, {"frequency_cm-1": 71, "symmetry": "E (⊥ c)", "relative_intensity": 0, "raman_active": true, "kinetic_energy": "Sn 67%, O 24%"}, {"frequency_cm-1": 73, "symmetry": "A2", "relative_intensity": null, "raman_active": false, "kinetic_energy": "Sn 74%, O 22%"}, {"frequency_cm-1": 75, "symmetry": "A1", "relative_intensity": null, "raman_active": true, "kinetic_energy": "Sn 93%"}, {"frequency_cm-1": 77, "symmetry": "B1", "relative_intensity": null, "raman_active": true, "kinetic_energy": "Sn 54%, O 31%"}, {"frequency_cm-1": 79, "symmetry": "A2", "relative_intensity": null, "raman_active": false, "kinetic_energy": "Sn 62%, O 31%"}, {"frequency_cm-1": 80, "symmetry": "A2", "relative_intensity": null, "raman_active": false, "kinetic_energy": "O 54%, Sn 30%, S 16%"}, {"frequency_cm-1": 83, "symmetry": "E (⊥ c)", "relative_intensity": 0, "raman_active": true, "kinetic_energy": "Sn 48%, O 39%"}, {"frequency_cm-1": 86, "symmetry": "E (⊥ c)", "relative_intensity": 3, "raman_active": true, "kinetic_energy": "Sn 56%, O 40%"}, {"frequency_cm-1": 91, "symmetry": "B2 (∥ c)", "relative_intensity": 0, "raman_active": true, "kinetic_energy": "Sn 62%, O 29%"}, {"frequency_cm-1": 93, "symmetry": "E (⊥ c)", "relative_intensity": 3, "raman_active": true, "kinetic_energy": "Sn 55%, O 35%"}, {"frequency_cm-1": 95, "symmetry": "B1", "relative_intensity": null, "raman_active": true, "kinetic_energy": "O 49%, Sn 33%, S 18%", "motion": "shifts SO₄ groups"}, {"frequency_cm-1": 95, "symmetry": "A1", "relative_intensity": null, "raman_active": true, "kinetic_energy": "O 60%, S 24%, Sn 16%", "motion": "shifts SO₄ groups"}, {"frequency_cm-1": 95, "symmetry": "E (⊥ c)", "relative_intensity": 4, "raman_active": true, "kinetic_energy": "O 47%, Sn 37%, S 17%", "motion": "shifts SO₄ groups"}, {"frequency_cm-1": 99, "symmetry": "E (⊥ c)", "relative_intensity": 0, "raman_active": true, "kinetic_energy": "O 60%, Sn 23%, S 17%"}, {"frequency_cm-1": 100, "symmetry": "B1", "relative_intensity": null, "raman_active": true, "kinetic_energy": "Sn 59%, O 36%"}, {"frequency_cm-1": 100, "symmetry": "B2 (∥ c)", "relative_intensity": 7, "raman_active": true, "kinetic_energy": "O 60%, S 22%, Sn 19%", "motion": "shifts SO₄ groups"}, {"frequency_cm-1": 106, "symmetry": "A2", "relative_intensity": null, "raman_active": false, "kinetic_energy": "O 78%"}, {"frequency_cm-1": 106, "symmetry": "E (⊥ c)", "relative_intensity": 5, "raman_active": true, "kinetic_energy": "O 63%, Sn 29%"}, {"frequency_cm-1": 106, "symmetry": "A1", "relative_intensity": null, "raman_active": true, "kinetic_energy": "Sn 77%, O 21%"}, {"frequency_cm-1": 108, "symmetry": "B1", "relative_intensity": null, "raman_active": true, "kinetic_energy": "O 50%, Sn 31%, S 19%", "motion": "shifts SO₄ groups"}, {"frequency_cm-1": 112, "symmetry": "B2 (∥ c)", "relative_intensity": 5, "raman_active": true, "kinetic_energy": "O 45%, Sn 42%"}, {"frequency_cm-1": 114, "symmetry": "E (⊥ c)", "relative_intensity": 0, "raman_active": true, "kinetic_energy": "Sn 65%, O 30%"}, {"frequency_cm-1": 114, "symmetry": "A2", "relative_intensity": null, "raman_active": false, "kinetic_energy": "Sn 65%, O 32%"}, {"frequency_cm-1": 115, "symmetry": "A1", "relative_intensity": null, "raman_active": true, "kinetic_energy": "O 82%, Sn 15%", "motion": "turns SO₄ groups"}, {"frequency_cm-1": 118, "symmetry": "A1", "relative_intensity": null, "raman_active": true, "kinetic_energy": "Sn 67%, O 27%"}, {"frequency_cm-1": 118, "symmetry": "E (⊥ c)", "relative_intensity": 2, "raman_active": true, "kinetic_energy": "O 66%, Sn 21%"}, {"frequency_cm-1": 119, "symmetry": "B1", "relative_intensity": null, "raman_active": true, "kinetic_energy": "O 90%", "motion": "turns SO₄ groups"}, {"frequency_cm-1": 122, "symmetry": "E (⊥ c)", "relative_intensity": 0, "raman_active": true, "kinetic_energy": "O 59%, Sn 34%"}, {"frequency_cm-1": 123, "symmetry": "B2 (∥ c)", "relative_intensity": 3, "raman_active": true, "kinetic_energy": "O 50%, Sn 39%"}, {"frequency_cm-1": 124, "symmetry": "A1", "relative_intensity": null, "raman_active": true, "kinetic_energy": "O 73%, Sn 16%"}, {"frequency_cm-1": 126, "symmetry": "A2", "relative_intensity": null, "raman_active": false, "kinetic_energy": "O 59%, Sn 29%"}, {"frequency_cm-1": 126, "symmetry": "E (⊥ c)", "relative_intensity": 0, "raman_active": true, "kinetic_energy": "O 56%, Sn 38%"}, {"frequency_cm-1": 129, "symmetry": "B2 (∥ c)", "relative_intensity": 0, "raman_active": true, "kinetic_energy": "O 53%, Sn 41%"}, {"frequency_cm-1": 130, "symmetry": "E (⊥ c)", "relative_intensity": 0, "raman_active": true, "kinetic_energy": "O 58%, Sn 30%"}, {"frequency_cm-1": 132, "symmetry": "A1", "relative_intensity": null, "raman_active": true, "kinetic_energy": "O 55%, Sn 30%, S 15%"}, {"frequency_cm-1": 136, "symmetry": "B1", "relative_intensity": null, "raman_active": true, "kinetic_energy": "O 60%, Sn 33%"}, {"frequency_cm-1": 140, "symmetry": "B2 (∥ c)", "relative_intensity": 0, "raman_active": true, "kinetic_energy": "O 93%", "motion": "turns SO₄ groups"}, {"frequency_cm-1": 141, "symmetry": "A2", "relative_intensity": null, "raman_active": false, "kinetic_energy": "Sn 76%, O 22%"}, {"frequency_cm-1": 146, "symmetry": "E (⊥ c)", "relative_intensity": 2, "raman_active": true, "kinetic_energy": "O 73%, Sn 19%"}, {"frequency_cm-1": 167, "symmetry": "A2", "relative_intensity": null, "raman_active": false, "kinetic_energy": "O 74%, S 21%", "motion": "shifts SO₄ groups"}, {"frequency_cm-1": 171, "symmetry": "E (⊥ c)", "relative_intensity": 0, "raman_active": true, "kinetic_energy": "O 76%, Sn 21%", "motion": "turns SO₄ groups"}, {"frequency_cm-1": 175, "symmetry": "E (⊥ c)", "relative_intensity": 0, "raman_active": true, "kinetic_energy": "Sn 49%, O 44%"}, {"frequency_cm-1": 176, "symmetry": "B2 (∥ c)", "relative_intensity": 0, "raman_active": true, "kinetic_energy": "O 67%, Sn 32%", "motion": "turns SO₄ groups"}, {"frequency_cm-1": 177, "symmetry": "B1", "relative_intensity": null, "raman_active": true, "kinetic_energy": "Sn 57%, O 38%"}, {"frequency_cm-1": 178, "symmetry": "A1", "relative_intensity": null, "raman_active": true, "kinetic_energy": "O 73%, Sn 16%"}, {"frequency_cm-1": 179, "symmetry": "E (⊥ c)", "relative_intensity": 0, "raman_active": true, "kinetic_energy": "Sn 87%"}, {"frequency_cm-1": 181, "symmetry": "B2 (∥ c)", "relative_intensity": 0, "raman_active": true, "kinetic_energy": "Sn 94%"}, {"frequency_cm-1": 183, "symmetry": "B1", "relative_intensity": null, "raman_active": true, "kinetic_energy": "O 52%, Sn 46%"}, {"frequency_cm-1": 187, "symmetry": "A2", "relative_intensity": null, "raman_active": false, "kinetic_energy": "Sn 47%, O 46%"}, {"frequency_cm-1": 188, "symmetry": "E (⊥ c)", "relative_intensity": 0, "raman_active": true, "kinetic_energy": "Sn 54%, O 41%"}, {"frequency_cm-1": 200, "symmetry": "A1", "relative_intensity": null, "raman_active": true, "kinetic_energy": "Sn 91%"}, {"frequency_cm-1": 202, "symmetry": "A2", "relative_intensity": null, "raman_active": false, "kinetic_energy": "Sn 89%"}, {"frequency_cm-1": 218, "symmetry": "E (⊥ c)", "relative_intensity": 0, "raman_active": true, "kinetic_energy": "O 69%, Sn 23%", "motion": "stretches Sn–O"}, {"frequency_cm-1": 223, "symmetry": "A2", "relative_intensity": null, "raman_active": false, "kinetic_energy": "O 79%", "motion": "stretches Sn–O"}, {"frequency_cm-1": 228, "symmetry": "A1", "relative_intensity": null, "raman_active": true, "kinetic_energy": "O 77%, Sn 19%", "motion": "turns SO₄ groups"}, {"frequency_cm-1": 247, "symmetry": "B1", "relative_intensity": null, "raman_active": true, "kinetic_energy": "O 70%, Sn 22%", "motion": "stretches Sn–O"}, {"frequency_cm-1": 248, "symmetry": "E (⊥ c)", "relative_intensity": 3, "raman_active": true, "kinetic_energy": "O 78%", "motion": "stretches Sn–O"}, {"frequency_cm-1": 256, "symmetry": "B2 (∥ c)", "relative_intensity": 2, "raman_active": true, "kinetic_energy": "O 67%, Sn 20%", "motion": "stretches Sn–O"}, {"frequency_cm-1": 298, "symmetry": "E (⊥ c)", "relative_intensity": 8, "raman_active": true, "kinetic_energy": "O 94%", "motion": "stretches Sn–O"}, {"frequency_cm-1": 307, "symmetry": "E (⊥ c)", "relative_intensity": 0, "raman_active": true, "kinetic_energy": "O 95%", "motion": "stretches Sn–O"}, {"frequency_cm-1": 311, "symmetry": "A1", "relative_intensity": null, "raman_active": true, "kinetic_energy": "O 95%", "motion": "stretches Sn–O"}, {"frequency_cm-1": 311, "symmetry": "A2", "relative_intensity": null, "raman_active": false, "kinetic_energy": "O 94%", "motion": "stretches Sn–O"}, {"frequency_cm-1": 347, "symmetry": "B1", "relative_intensity": null, "raman_active": true, "kinetic_energy": "O 96%", "motion": "stretches Sn–O"}, {"frequency_cm-1": 352, "symmetry": "B2 (∥ c)", "relative_intensity": 2, "raman_active": true, "kinetic_energy": "O 95%", "motion": "stretches Sn–O"}, {"frequency_cm-1": 391, "symmetry": "A1", "relative_intensity": null, "raman_active": true, "kinetic_energy": "O 98%", "motion": "stretches Sn–O"}, {"frequency_cm-1": 393, "symmetry": "A2", "relative_intensity": null, "raman_active": false, "kinetic_energy": "O 98%", "motion": "stretches Sn–O"}, {"frequency_cm-1": 398, "symmetry": "B2 (∥ c)", "relative_intensity": 14, "raman_active": true, "kinetic_energy": "O 96%", "motion": "stretches Sn–O"}, {"frequency_cm-1": 401, "symmetry": "E (⊥ c)", "relative_intensity": 14, "raman_active": true, "kinetic_energy": "O 97%", "motion": "stretches Sn–O"}, {"frequency_cm-1": 408, "symmetry": "B1", "relative_intensity": null, "raman_active": true, "kinetic_energy": "O 97%", "motion": "bends SO₄ groups"}, {"frequency_cm-1": 412, "symmetry": "E (⊥ c)", "relative_intensity": 5, "raman_active": true, "kinetic_energy": "O 99%", "motion": "bends SO₄ groups"}, {"frequency_cm-1": 415, "symmetry": "A1", "relative_intensity": null, "raman_active": true, "kinetic_energy": "O 100%", "motion": "bends SO₄ groups"}, {"frequency_cm-1": 416, "symmetry": "E (⊥ c)", "relative_intensity": 7, "raman_active": true, "kinetic_energy": "O 96%", "motion": "stretches Sn–O"}, {"frequency_cm-1": 419, "symmetry": "A2", "relative_intensity": null, "raman_active": false, "kinetic_energy": "O 99%", "motion": "bends SO₄ groups"}, {"frequency_cm-1": 421, "symmetry": "B1", "relative_intensity": null, "raman_active": true, "kinetic_energy": "O 94%", "motion": "stretches Sn–O"}, {"frequency_cm-1": 425, "symmetry": "B2 (∥ c)", "relative_intensity": 6, "raman_active": true, "kinetic_energy": "O 98%", "motion": "bends SO₄ groups"}, {"frequency_cm-1": 433, "symmetry": "E (⊥ c)", "relative_intensity": 0, "raman_active": true, "kinetic_energy": "O 96%", "motion": "stretches Sn–O"}, {"frequency_cm-1": 456, "symmetry": "E (⊥ c)", "relative_intensity": 4, "raman_active": true, "kinetic_energy": "O 98%", "motion": "bends SO₄ groups"}, {"frequency_cm-1": 458, "symmetry": "B1", "relative_intensity": null, "raman_active": true, "kinetic_energy": "O 98%", "motion": "bends SO₄ groups"}, {"frequency_cm-1": 464, "symmetry": "B2 (∥ c)", "relative_intensity": 0, "raman_active": true, "kinetic_energy": "O 98%", "motion": "bends SO₄ groups"}, {"frequency_cm-1": 465, "symmetry": "A1", "relative_intensity": null, "raman_active": true, "kinetic_energy": "O 98%", "motion": "bends SO₄ groups"}, {"frequency_cm-1": 468, "symmetry": "E (⊥ c)", "relative_intensity": 0, "raman_active": true, "kinetic_energy": "O 99%", "motion": "bends SO₄ groups"}, {"frequency_cm-1": 470, "symmetry": "A2", "relative_intensity": null, "raman_active": false, "kinetic_energy": "O 98%", "motion": "bends SO₄ groups"}, {"frequency_cm-1": 486, "symmetry": "E (⊥ c)", "relative_intensity": 4, "raman_active": true, "kinetic_energy": "O 94%", "motion": "stretches Sn–O"}, {"frequency_cm-1": 487, "symmetry": "B1", "relative_intensity": null, "raman_active": true, "kinetic_energy": "O 96%", "motion": "stretches Sn–O"}, {"frequency_cm-1": 491, "symmetry": "E (⊥ c)", "relative_intensity": 2, "raman_active": true, "kinetic_energy": "O 94%", "motion": "stretches Sn–O"}, {"frequency_cm-1": 500, "symmetry": "B2 (∥ c)", "relative_intensity": 0, "raman_active": true, "kinetic_energy": "O 93%", "motion": "stretches Sn–O"}, {"frequency_cm-1": 555, "symmetry": "A1", "relative_intensity": null, "raman_active": true, "kinetic_energy": "O 97%", "motion": "stretches Sn–O"}, {"frequency_cm-1": 562, "symmetry": "A2", "relative_intensity": null, "raman_active": false, "kinetic_energy": "O 95%", "motion": "stretches Sn–O"}, {"frequency_cm-1": 581, "symmetry": "B2 (∥ c)", "relative_intensity": 2, "raman_active": true, "kinetic_energy": "O 74%, S 26%", "motion": "bends SO₄ groups"}, {"frequency_cm-1": 581, "symmetry": "E (⊥ c)", "relative_intensity": 0, "raman_active": true, "kinetic_energy": "O 74%, S 26%", "motion": "bends SO₄ groups"}, {"frequency_cm-1": 582, "symmetry": "A1", "relative_intensity": null, "raman_active": true, "kinetic_energy": "O 74%, S 26%", "motion": "bends SO₄ groups"}, {"frequency_cm-1": 586, "symmetry": "B1", "relative_intensity": null, "raman_active": true, "kinetic_energy": "O 76%, S 23%", "motion": "bends SO₄ groups"}, {"frequency_cm-1": 588, "symmetry": "E (⊥ c)", "relative_intensity": 2, "raman_active": true, "kinetic_energy": "O 77%, S 23%", "motion": "bends SO₄ groups"}, {"frequency_cm-1": 591, "symmetry": "A2", "relative_intensity": null, "raman_active": false, "kinetic_energy": "O 76%, S 23%", "motion": "bends SO₄ groups"}, {"frequency_cm-1": 599, "symmetry": "B2 (∥ c)", "relative_intensity": 2, "raman_active": true, "kinetic_energy": "O 74%, S 26%", "motion": "bends SO₄ groups"}, {"frequency_cm-1": 600, "symmetry": "E (⊥ c)", "relative_intensity": 0, "raman_active": true, "kinetic_energy": "O 75%, S 25%", "motion": "bends SO₄ groups"}, {"frequency_cm-1": 604, "symmetry": "A1", "relative_intensity": null, "raman_active": true, "kinetic_energy": "O 76%, S 23%", "motion": "bends SO₄ groups"}, {"frequency_cm-1": 604, "symmetry": "B1", "relative_intensity": null, "raman_active": true, "kinetic_energy": "O 79%, S 21%", "motion": "bends SO₄ groups"}, {"frequency_cm-1": 605, "symmetry": "E (⊥ c)", "relative_intensity": 0, "raman_active": true, "kinetic_energy": "O 77%, S 23%", "motion": "bends SO₄ groups"}, {"frequency_cm-1": 610, "symmetry": "A2", "relative_intensity": null, "raman_active": false, "kinetic_energy": "O 79%, S 20%", "motion": "bends SO₄ groups"}, {"frequency_cm-1": 616, "symmetry": "A1", "relative_intensity": null, "raman_active": true, "kinetic_energy": "O 79%, S 21%", "motion": "bends SO₄ groups"}, {"frequency_cm-1": 618, "symmetry": "A2", "relative_intensity": null, "raman_active": false, "kinetic_energy": "O 80%, S 19%", "motion": "bends SO₄ groups"}, {"frequency_cm-1": 619, "symmetry": "E (⊥ c)", "relative_intensity": 5, "raman_active": true, "kinetic_energy": "O 80%, S 19%", "motion": "bends SO₄ groups"}, {"frequency_cm-1": 624, "symmetry": "B1", "relative_intensity": null, "raman_active": true, "kinetic_energy": "O 79%, S 20%", "motion": "bends SO₄ groups"}, {"frequency_cm-1": 625, "symmetry": "E (⊥ c)", "relative_intensity": 1, "raman_active": true, "kinetic_energy": "O 81%, S 19%", "motion": "bends SO₄ groups"}, {"frequency_cm-1": 629, "symmetry": "B2 (∥ c)", "relative_intensity": 0, "raman_active": true, "kinetic_energy": "O 85%", "motion": "bends SO₄ groups"}, {"frequency_cm-1": 958, "symmetry": "A1", "relative_intensity": null, "raman_active": true, "kinetic_energy": "O 83%, S 17%", "motion": "stretches S–O"}, {"frequency_cm-1": 962, "symmetry": "E (⊥ c)", "relative_intensity": 2, "raman_active": true, "kinetic_energy": "O 87%", "motion": "stretches S–O"}, {"frequency_cm-1": 965, "symmetry": "B2 (∥ c)", "relative_intensity": 12, "raman_active": true, "kinetic_energy": "O 90%", "motion": "stretches S–O"}, {"frequency_cm-1": 969, "symmetry": "B1", "relative_intensity": null, "raman_active": true, "kinetic_energy": "O 95%", "motion": "stretches S–O"}, {"frequency_cm-1": 969, "symmetry": "E (⊥ c)", "relative_intensity": 2, "raman_active": true, "kinetic_energy": "O 94%", "motion": "stretches S–O"}, {"frequency_cm-1": 971, "symmetry": "A2", "relative_intensity": null, "raman_active": false, "kinetic_energy": "O 93%", "motion": "stretches S–O"}, {"frequency_cm-1": 1015, "symmetry": "A1", "relative_intensity": null, "raman_active": true, "kinetic_energy": "O 73%, S 27%", "motion": "stretches S–O"}, {"frequency_cm-1": 1019, "symmetry": "E (⊥ c)", "relative_intensity": 11, "raman_active": true, "kinetic_energy": "O 69%, S 31%", "motion": "stretches S–O antisymmetrically"}, {"frequency_cm-1": 1020, "symmetry": "A2", "relative_intensity": null, "raman_active": false, "kinetic_energy": "O 61%, S 39%", "motion": "stretches S–O antisymmetrically"}, {"frequency_cm-1": 1027, "symmetry": "B2 (∥ c)", "relative_intensity": 52, "raman_active": true, "kinetic_energy": "O 65%, S 35%", "motion": "stretches S–O antisymmetrically"}, {"frequency_cm-1": 1038, "symmetry": "E (⊥ c)", "relative_intensity": 5, "raman_active": true, "kinetic_energy": "O 60%, S 40%", "motion": "stretches S–O antisymmetrically"}, {"frequency_cm-1": 1054, "symmetry": "B1", "relative_intensity": null, "raman_active": true, "kinetic_energy": "O 60%, S 40%", "motion": "stretches S–O antisymmetrically"}, {"frequency_cm-1": 1086, "symmetry": "E (⊥ c)", "relative_intensity": 0, "raman_active": true, "kinetic_energy": "O 55%, S 45%", "motion": "stretches S–O antisymmetrically"}, {"frequency_cm-1": 1088, "symmetry": "B2 (∥ c)", "relative_intensity": 15, "raman_active": true, "kinetic_energy": "O 56%, S 44%", "motion": "stretches S–O antisymmetrically"}, {"frequency_cm-1": 1088, "symmetry": "B1", "relative_intensity": null, "raman_active": true, "kinetic_energy": "O 54%, S 46%", "motion": "stretches S–O antisymmetrically"}, {"frequency_cm-1": 1089, "symmetry": "A1", "relative_intensity": null, "raman_active": true, "kinetic_energy": "O 54%, S 46%", "motion": "stretches S–O antisymmetrically"}, {"frequency_cm-1": 1089, "symmetry": "E (⊥ c)", "relative_intensity": 100, "raman_active": true, "kinetic_energy": "O 55%, S 45%", "motion": "stretches S–O antisymmetrically"}, {"frequency_cm-1": 1108, "symmetry": "A1", "relative_intensity": null, "raman_active": true, "kinetic_energy": "O 55%, S 45%", "motion": "stretches S–O antisymmetrically"}, {"frequency_cm-1": 1115, "symmetry": "A2", "relative_intensity": null, "raman_active": false, "kinetic_energy": "O 55%, S 45%", "motion": "stretches S–O antisymmetrically"}, {"frequency_cm-1": 1117, "symmetry": "E (⊥ c)", "relative_intensity": 0, "raman_active": true, "kinetic_energy": "O 55%, S 45%", "motion": "stretches S–O antisymmetrically"}, {"frequency_cm-1": 1122, "symmetry": "B1", "relative_intensity": null, "raman_active": true, "kinetic_energy": "O 55%, S 45%", "motion": "stretches S–O antisymmetrically"}, {"frequency_cm-1": 1143, "symmetry": "E (⊥ c)", "relative_intensity": 2, "raman_active": true, "kinetic_energy": "O 55%, S 45%", "motion": "stretches S–O antisymmetrically"}, {"frequency_cm-1": 1157, "symmetry": "A2", "relative_intensity": null, "raman_active": false, "kinetic_energy": "O 55%, S 45%", "motion": "stretches S–O antisymmetrically"}, {"frequency_cm-1": 1162, "symmetry": "B2 (∥ c)", "relative_intensity": 0, "raman_active": true, "kinetic_energy": "O 54%, S 46%", "motion": "stretches S–O antisymmetrically"}]}, "structure": {"cell": {"a": 10.979, "c": 8.974}, "sites": [["Sn", "8e", 0.005, 0.1618, 0.1337], ["Sn", "8e", 0.0154, 0.2896, 0.757], ["S", "8e", 0.2072, 0.7925, 0.5078], ["O", "8e", 0.0169, 0.1266, 0.8881], ["O", "8e", 0.102, 0.8322, 0.5989], ["O", "8e", 0.1521, 0.321, 0.438], ["O", "8e", 0.1583, 0.7151, 0.0055], ["O", "8e", 0.1653, 0.1871, 0.65]], "relaxed_in": "r²SCAN", "starting_structure": "a calculated one from the Materials Project"}, "ground_state": {"method": "r²SCAN", "program": "dft", "energy_above_hull_meV_per_atom": 164, "magnetic_order": "none"}, "notes_on_the_results": {"notes": ["The Born charges, as means over directions and each element's atoms, are 2.90 for Sn, 4.28 for S and −2.02 for O. A line's dipole needn't follow from the mean Born charges, since their principal values run from 2.34 to 3.53 for Sn, from 3.06 to 5.11 for S and from −3.98 to −0.95 for O.", "The remaining notes are on the crystal's structure and ground state.", "Learned potentials relaxed some other structures of this formula and put them higher, and DFT didn't calculate them, so one may still be lower."]}, "run_times": {"this_property": ["r²SCAN DFPT Γ-point phonons, permittivity and Born charges with their ground state (64 atoms, 3×3×3 k-mesh, further k-points of its own for the field's response): 9.2 min on 16 vCPUs (AMD EPYC)."]}}